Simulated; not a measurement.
{"material": "amorphous Zr₃₃Hf₂₇Y₂₁Ti₁₉ oxide", "nominal_atomic_percent": {"Hf": 9.33, "O": 65.46, "Ti": 6.56, "Y": 7.25, "Zr": 11.4}, "how_its_cells_were_made": "The learned potential PET-MAD-S 1.6 cooled 6 melts of about 100 atoms (starting temperature 4100 to 4500 K) at 91 to 280 K/ps, with its pressure corrected to DFT's, to 45% of their starting temperature, and then to 300 K in a few ps. VASP, in r²SCAN+rVV10 without spin, then relaxed each glass's atoms and volume at 0 K. Springs kept the hot anions from pairing. So fast a quench leaves more disorder than a real glass has, and the composition may really crystallise or unmix.", "cell": "Number 4 of 6. One cell's values scatter about the glass's.", "atoms_in_the_cell": {"Hf": 9, "O": 66, "Ti": 6, "Y": 8, "Zr": 12}, "structure": {"method": "A learned potential's quench, last relaxed in r²SCAN+rVV10 by our DFT code.", "cubic_cell_side_angstrom": 10.765, "positions_angstrom": {"Hf": [[0.26, 8.12, 3.68], [8.22, 10.11, 4.36], [8.71, 6.12, 4.59], [0.51, 9.07, 9.59], [3.45, 0.51, 7.99], [9.4, 8.61, 6.91], [8.75, 8.93, 1.5], [2.23, 5.67, 4.21], [7.4, 0.45, 7.47]], "O": [[4.22, 9.94, 4.43], [5.35, 1.25, 3.2], [0.55, 2.79, 8.1], [1.83, 9.39, 0.5], [8.05, 1.27, 3.67], [2.03, 7.95, 8.95], [3.2, 1.75, 5.9], [5.48, 4.22, 8.28], [3.17, 9.62, 6.8], [10.71, 1.89, 3.33], [9.62, 7.3, 2.41], [0.31, 5.87, 8.24], [6.04, 3.66, 2.8], [9.32, 0.73, 8.37], [4.32, 0.49, 9.73], [9.39, 8.23, 8.92], [6.37, 7.83, 5.19], [8.74, 6.72, 6.65], [6.98, 6.05, 3.23], [6.65, 10.62, 5.44], [3.44, 2.52, 8.56], [8.91, 4.36, 8.32], [4.36, 8.94, 1.77], [7.21, 10.35, 9.52], [1.2, 0.23, 5.28], [1.18, 4.2, 3.24], [5.37, 0.86, 7.29], [1.67, 4.32, 5.81], [9.24, 8.29, 4.84], [7.41, 8.96, 7.41], [7.6, 0.12, 1.28], [1.11, 4.69, 10.69], [5.96, 4.58, 0.14], [6.71, 5.41, 5.92], [8.96, 5.22, 0.37], [7.05, 2.19, 8.88], [3.04, 5.52, 8.56], [3.79, 5.76, 5.66], [7.24, 6.57, 8.76], [1.54, 0.42, 8.75], [8.04, 2.78, 1.24], [3.59, 4.03, 3.69], [1.57, 6.88, 2.54], [0.35, 9.42, 7.49], [5.59, 1.75, 0.81], [1.83, 9.37, 3.12], [5.45, 3.26, 5.57], [10.67, 2.42, 5.76], [3.53, 3.16, 0.35], [0.02, 6.21, 4.56], [1.85, 7.9, 5.19], [5.06, 7.23, 7.61], [5.55, 8.33, 10.0], [9.17, 10.54, 6.11], [9.97, 9.96, 0.27], [4.22, 6.7, 3.4], [0.12, 1.73, 0.38], [0.18, 7.13, 10.57], [3.13, 6.8, 0.28], [2.57, 1.57, 2.79], [9.91, 9.89, 3.01], [7.16, 9.04, 2.91], [9.03, 4.37, 5.69], [7.85, 2.13, 6.29], [9.01, 4.48, 3.14], [7.91, 7.76, 0.2]], "Ti": [[1.74, 6.19, 9.79], [2.71, 8.16, 1.49], [7.24, 8.48, 9.38], [2.47, 9.74, 5.02], [6.66, 7.11, 6.83], [6.96, 1.63, 2.15]], "Y": [[0.75, 0.32, 1.93], [8.86, 1.25, 10.43], [5.02, 6.17, 9.63], [10.76, 5.36, 1.73], [2.97, 7.41, 7.11], [5.5, 10.23, 0.35], [1.63, 2.67, 10.0], [3.67, 3.91, 6.9]], "Zr": [[5.39, 5.08, 4.3], [5.3, 8.41, 3.59], [1.61, 2.51, 4.39], [5.17, 2.72, 9.75], [5.13, 1.23, 5.23], [9.27, 6.15, 9.38], [9.22, 2.77, 4.34], [10.66, 4.3, 7.01], [7.38, 4.75, 1.57], [0.15, 0.81, 7.18], [7.28, 3.76, 7.28], [4.14, 2.71, 2.18]]}}, "density": {"method": "The volume that VASP's r²SCAN+rVV10 gave after the learned potential's quench.", "known_error": "It was 4% from the measured density (root mean square) in 45 oxide glasses and dense films.", "g_per_cm3": 6.33}, "thermal_conductivity": {"method": "Calculated by the harmonic theory of Allen and Feldman, in r²SCAN+rVV10 without spin, by our plane-wave PAW DFT code. That relaxed the cell's atoms again at its volume, to 0.003 eV/Å, and found its force constants by perturbation theory, at 500 eV and Γ. They were interpolated to 4×4×4 wavevectors, with the long-ranged forces of the Born charges. A mode's diffusivity sums its couplings to the others by the heat flux, and we gave that sum's delta function a Gaussian's standard deviation of 1.1 meV, which is four spacings of the lower half of the modes. The modes have Bose–Einstein statistics, and the structure is frozen at every temperature. Anharmonicity, the long free paths of sound waves, any electrons' heat and a film's interfaces are left out.", "known_error": "It usually reads low, and it failed its check on films. For about 55 bulk oxide glasses at room temperature, it gave a median 0.8 of the measured value, and 0.65 to 1.1 for eight in ten. About a quarter of those were measured as diffusivities, which we multiplied by our own heat capacities. For 19 oxide and nitride films the median was 0.8 too, but that range was 0.5 to 1.6, and it predicted the changes between one laboratory's films no better than assuming none. In–Zn and In–Ga–Zn oxides read 0.45 to 0.75, and no oxide of Hf or Zr could be checked. Other temperatures are nearly unchecked, and the cold values can be much lower still, as Si₃N₄'s was at 100 K.", "cautions": ["Some of these results are doubtful; see the notes after them."], "at_300_k_w_per_m_k": 0.94, "along_x_y_and_z_at_300_k_w_per_m_k": [0.959, 0.863, 0.996], "by_temperature_w_per_m_k": {"100 K": 0.441, "150 K": 0.631, "200 K": 0.77, "250 K": 0.87, "300 K": 0.94, "400 K": 1.03, "500 K": 1.07, "600 K": 1.1}, "notes_on_the_results": {"cautions": ["In this cell, the Bragg reflections are near or over our limit for a glass, so there may be some crystalline order."]}}, "dielectric_response": {"method": "Perturbation theory in r²SCAN+rVV10 by our DFT code, on a shifted 2×2×2 mesh, with the ions' part from the harmonic modes at Γ. One soft mode can dominate that part in a cell.", "known_error": "These weren't themselves checked against measurements. In 356 oxide cells both constants were a median 2% above those of a method in VASP, whose static constant erred by about 25% against measured oxides. That one was 1.6 to 1.8 times too high for five of nine films with much La or Zr, and only 0.4 to 0.6 of the four highest measured constants, those of Nb₂O₅, SrTa₂O₆, LaLuO₃ and a bismuth borate.", "electronic_dielectric_constant": 4.59, "static_dielectric_constant": 23.0, "mean_born_charges_e": {"Hf": 5.0, "O": -2.53, "Ti": 4.74, "Y": 4.02, "Zr": 5.13}}, "notes_on_the_results": {"remarks": ["1 of the 6 melts showed Bragg peaks at first, and ended amorphous only when cooled again, faster."]}, "run_times": ["r²SCAN+rVV10 relaxation, perturbation theory with a field and Allen–Feldman sums in our DFT code (101 atoms): 663 s on 16 vCPUs (AMD EPYC)."]}